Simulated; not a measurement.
{"property": "core-level binding energies and their shifts (XPS)", "surface": "hydroxylated α-Al₂O₃(1-102), with 4.1 terminal OH and 4.1 bridging OH per nm²", "species": "HBr (hydrogen bromide), after a reaction on the surface. It is split into Br (bonded to the surface's Al) and H (bonded to the surface's O). Within the adsorbate 1 Br–H bond opened. Within the slab 1 Al–O bond opened and 1 Al–O bond formed.", "structure_from": "r²SCAN+rVV10 in our DFT code relaxed it, after a search with a learned potential. That search was for the whole adsorbate and met this product on the way, so other products may lie lower, and the barrier to it wasn't calculated. In that functional it lies at -2.14 eV from the clean slab and the free adsorbate.", "series": ["Core levels of the products of the adsorption of the hydrogen halides on hydroxylated α-Al₂O₃(1-102), with 4.1 terminal OH and 4.1 bridging OH per nm², changing the halogen", "Core levels of the products of the adsorption of HBr on hydroxylated Al₂O₃, changing its form and face", "Core levels of the products of the adsorption of HBr on α-Al₂O₃(1-102), changing how the surface is ended"], "slab": "The slab was cut from the bulk crystal, with 3 layers of five planes, of which the lowest is held. Water was split on it, at places that were sought with the learned potential PET-MAD and ranked in r²SCAN+rVV10. Its back has the same ending, which is held too. Here its cell has 21 H, 100 O, 60 Al and Br in all, on 1.22 nm², which makes 0.82 of the added species per nm². The clean face is metastable, as a rearranged form of a slab of 180 atoms lies about 0.3 eV lower in r²SCAN+rVV10.", "definition": "A binding energy is the energy that takes one electron out of that atom's core shell, with the other electrons relaxed and the nuclei held, as in the main line of an X-ray photoelectron spectrum (XPS). It counts from the clean face's vacuum level, with the substrate's own lines held where they are on the clean face, as spectra are aligned in practice. A measured spectrum counts from the sample's Fermi level, and so lies several eV lower, so it's the distances between the lines here, the substrate's included, that compare with one. A shift is this line less the other, so that a positive one is a higher binding energy. Its initial-state part is the change in the depth of the shell's Kohn–Sham level without a hole, and its final-state part is the rest, which is negative where the hole is better screened. Satellites, multiplets and vibrations are left out.", "method": "Plane-wave PAW DFT in VASP 6.6.1, in r²SCAN, HSE06 and PBEsol, all on that one structure, with a cutoff of 450 eV, real-space projectors, Gaussian smearing of 0.05 eV, the Γ point, and the Coulomb kernel cut off across the vacuum. The PAW files are H, O, Al_GW and Br_GW. Each energy is the difference of two self-consistent total energies, with and without the hole (ΔSCF). The hole is spherical and has no spin, and the rest of the core is frozen. The runs have no spin. The electron leaves the slab. Our own classical correction turns the thin slab, with a hole in every cell, into a thick solid with one hole. It treats the hole as a charge in a layered dielectric (after Komsa and Pasquarello, Phys. Rev. Lett. 110, 095505, 2013), whose permittivity is the slab's own answer to a field in r²SCAN. With a hole the bands' fillings are held, with few or no empty bands, so VASP's warnings of too few bands and of their order are expected. The energy is minimised until a step gains under 3 meV, or for at most 16 steps (twice, if those still gain over 30), in PBEsol from the ground state's orbitals, and then in each other functional from the last one's. That aims at the state which grows out of the ground state, though where the hole pulls an empty level down, electrons can drift into it. Charges are Bader's, from critic2, and count the hole's own. They're only a rough guide to a shift, since a hole makes its atom's basin swell, and the border between two atoms of one element moves easily. So a species' gain of Bader electrons overstates what the hole draws from the slab, most of all where its atom is bonded to the surface. A bond here is a distance within about 0.4 Å of the sum of two covalent radii.", "scale": "The calculation gives only differences, so each functional is made to match one measured line of each element, which no shift depends on: Br 3d5/2 at 77.36 eV in HBr gas (as given by Beach, 1985); Al 2p3/2 at 72.7 eV from the Fermi level in aluminium (as given by Preobrajenski et al., 2021), with HSE06 made to match r²SCAN on AlCl3 gas instead; O 1s at 539.9 eV in H2O gas (as given by Ozaki et al., 2016). ", "known_errors": "Our lab check was on OH, water and small molecules on oxides, half of them on TiO₂. r²SCAN missed 14 measured shifts between two lines of one element in one sample by 0.30 eV on average, or 11% of their mean size (HSE06 by 0.31 eV and PBEsol by 0.29 eV), and by 1.1 at most, and had the right sign in 14 of the 14 of 0.2 eV or more. It missed 4 distances between lines of unlike elements by 0.34 eV on average, or 0.16% (HSE06 by 0.26 eV and PBEsol by 0.53 eV), and by 0.5 at most. That met our own marks. It had no case like this one, with such a species on this sort of substrate, so these values' errors may be larger. The scale of Al is set in a metallic crystal, and carries over to other materials less well. On such scales r²SCAN's binding energies of gases were off from measurements by -0.1 to +0.1 eV for Sn, -1.2 to -0.3 eV for Ti, -1.1 to -0.3 eV for Cr, +0.3 to +0.4 eV for Fe and +0.2 to +0.9 eV for Co (at most 0.3%), and no other element was tested. A distance between such a line and another element's has that error too, and shifts between like compounds should be surer. On the molecules by which we chose the PAW files, r²SCAN's shifts differed on average from those of all-electron PySCF, whose whole core relaxes, by 0.08 eV for Br (3%; 4 molecules; 0.01 eV in the final-state part alone), 0.15 eV for Al (6%; 6 molecules; 0.09 eV in the final-state part alone) and 0.03 eV for O (2%; 8 molecules; 0.05 eV in the final-state part alone). In tests on a few insulators and semiconductors, a line moved by 0.03 eV on average and 0.16 at most with the holes twice as far apart, at the same coverage (21 holes, in PBEsol); by 0.03 eV on average and 0.10 at most with a thicker slab (9 holes, in PBEsol); by 0.01 eV on average and 0.08 at most with a finer k-mesh (15 holes, in PBEsol); by 0.03 eV on average and 0.13 at most with a cutoff of 600 eV and exact projectors (9 holes, in r²SCAN). Between our thin slabs of one compound, the distance of the substrate's own lines from each other varies by up to about 0.4 eV (0.7 in SrTiO₃). No shift of a surface species from a free molecule was checked against measurements, and such a one also has the error of the face's vacuum level. The lines are for this coverage, and include the field of the species in the other cells. In three PBEsol tests outside metals, a quarter of the coverage moved a line by 0.14 to 0.37 eV, or 14 to 27% of the species' change to the vacuum level. A line also depends on its structure: bonds 0.02 Å shorter moved one molecule's Hf 4f by 0.22 eV.", "substrate": {"about": "Its own lines are of a hole on one atom near the clean slab's middle, which is only 6 Å under its outermost atoms, moved by their initial-state shifts to the mean of that element's atoms there.", "binding_energy_eV": {"Al 2p3/2": {"r²SCAN": 78.97, "HSE06": 78.89, "PBEsol": 78.68}, "O 1s": {"r²SCAN": 535.82, "HSE06": 535.76, "PBEsol": 535.87}}, "electronic_permittivity_in_the_slab's_middle_in_r²SCAN": 3.1, "change_of_the_vacuum_level_from_the_clean_face's_in_r²SCAN_eV": 0.19}, "lines": [{"line": "Br 3d5/2", "atom": "Br1", "which_is": "Br, bonded to Al of the surface", "atoms_like_it_with_itself": 1, "bond_lengths_ang": {"surface Al": [2.44]}, "hydrogen_bonds": ["accepted from O, 2.22 Å from the H"], "height_over_the_clean_face's_outermost_heavy_atom_ang": 0.7, "binding_energy_eV": {"r²SCAN": 73.72, "HSE06": 73.7, "PBEsol": 73.73}, "shifts": [{"from": "free HBr's Br bonded to H", "eV": {"r²SCAN": -3.64, "HSE06": -3.66, "PBEsol": -3.63}, "initial-state_part_in_r²SCAN_eV": -1.74, "final-state_part_in_r²SCAN_eV": -1.9}], "in_r²SCAN": {"bader_charge_without_and_with_the_hole_e": [-0.79, 0.03], "species'_gain_of_bader_electrons_with_the_hole": 0.18, "correction_for_the_hole's_images_already_included_eV": 2.97}}, {"line": "Al 2p3/2", "atom": "Al2", "which_is": "surface Al bonded to 5 O, and to Br of the species", "atoms_like_it_with_itself": 1, "bond_lengths_ang": {"O": [1.86, 1.86, 1.91, 1.94, 2.04], "species Br": [2.44]}, "height_over_the_clean_face's_outermost_heavy_atom_ang": -1.6, "binding_energy_eV": {"r²SCAN": 79.33, "HSE06": 79.27, "PBEsol": 79.02}, "shifts": [{"from": "the substrate's own line", "eV": {"r²SCAN": 0.36, "HSE06": 0.38, "PBEsol": 0.34}, "initial-state_part_in_r²SCAN_eV": 0.34, "final-state_part_in_r²SCAN_eV": 0.02}], "in_r²SCAN": {"bader_charge_without_and_with_the_hole_e": [2.49, 2.82], "correction_for_the_hole's_images_already_included_eV": 2.75}}, {"line": "O 1s", "atom": "O3", "which_is": "surface O bonded to 2 H and Al", "atoms_like_it_with_itself": 1, "bond_lengths_ang": {"H": [0.97, 1.04], "Al": [1.92]}, "hydrogen_bonds": ["donated to O, 1.50 Å from the H", "accepted from O, 2.30 Å from the H"], "height_over_the_clean_face's_outermost_heavy_atom_ang": 0.2, "binding_energy_eV": {"r²SCAN": 538.93, "HSE06": 538.91, "PBEsol": 538.81}, "shifts": [{"from": "the substrate's own line", "eV": {"r²SCAN": 3.11, "HSE06": 3.15, "PBEsol": 2.95}, "initial-state_part_in_r²SCAN_eV": 1.92, "final-state_part_in_r²SCAN_eV": 1.19}], "in_r²SCAN": {"bader_charge_without_and_with_the_hole_e": [-1.37, -0.9], "correction_for_the_hole's_images_already_included_eV": 2.91}}, {"line": "Al 2p3/2", "atom": "Al4", "which_is": "surface Al bonded to 6 O", "atoms_like_it_with_itself": 1, "bond_lengths_ang": {"O": [1.79, 1.85, 1.92, 1.98, 1.99, 1.99]}, "height_over_the_clean_face's_outermost_heavy_atom_ang": -1.7, "binding_energy_eV": {"r²SCAN": 79.26, "HSE06": 79.2, "PBEsol": 78.96}, "shifts": [{"from": "the substrate's own line", "eV": {"r²SCAN": 0.29, "HSE06": 0.31, "PBEsol": 0.29}, "initial-state_part_in_r²SCAN_eV": 0.05, "final-state_part_in_r²SCAN_eV": 0.24}], "in_r²SCAN": {"bader_charge_without_and_with_the_hole_e": [2.51, 2.97], "correction_for_the_hole's_images_already_included_eV": 2.72}}], "agreement_of_the_functionals": {"shifts_whose_sign_they_agree_on": 4, "shifts_whose_sign_they_disagree_on": 0, "their_mean_span": "0.07 eV, or 4% of the shifts' mean size"}, "clean_face's_top_atoms'_binding_energies_in_r²SCAN_eV": ["O bonded to H and Al, 0.0 Å deep: 536.35", "Al bonded to 6 O, 1.5 Å deep: 79.19", "O bonded to H and 3 Al, 1.3 Å deep: 537.24", "Al bonded to 5 O, 1.8 Å deep: 79.44", "O bonded to 3 Al, 1.4 Å deep: 534.99", "O bonded to 4 Al, 2.3 Å deep: 535.87", "Al bonded to 6 O, 3.1 Å deep: 79.00", "O bonded to 4 Al, 3.5 Å deep: 535.55", "O bonded to 4 Al, 3.5 Å deep: 536.12"], "structure": {"about": "In Å, with z along the outward normal. The atoms with lines are numbered, and the rest of the species and the slab's nearest atoms follow.", "cell_ang": [[10.798, 0.0, 0.0], [0.674, 11.272, 0.0], [0.0, 0.0, 24.0]], "atoms": ["Br1 0.00 0.00 0.00", "Al2 0.61 -0.62 -2.28", "O3 4.49 0.27 -0.54", "Al4 3.96 0.63 -2.35", "H 3.80 0.62 0.04", "H 4.50 -0.76 -0.42", "O 2.96 2.08 -2.05", "O 5.46 1.43 -3.06", "O 0.53 -2.46 -2.09", "O 2.45 -0.62 -2.01", "O -1.15 -0.81 -3.02", "O 0.52 1.19 -2.99", "O 3.12 0.52 -4.13", "O 4.72 -1.08 -3.00", "O 1.10 -1.25 -4.16", "H -1.45 1.13 -1.25", "H 6.24 1.70 -0.08", "H 2.70 -1.28 -1.33", "O 4.25 -2.22 -0.63", "Al -0.39 -2.51 -3.76", "Al 2.93 -1.38 -3.81", "Al 2.08 2.01 -3.73", "Al 6.22 -0.22 -3.75", "Al -1.29 0.86 -3.82", "O 6.55 2.36 -0.70", "O 7.15 -0.18 -2.06", "O -1.72 1.70 -2.00", "H 5.37 3.27 -1.31"]}, "run_times": ["the ground state of a slab in VASP, in PBEsol and then r²SCAN and then HSE06, with its answer to a field (182 atoms): 1,859 s on 16 vCPUs (AMD EPYC).", "a core hole of a slab in VASP, in PBEsol and then r²SCAN and then HSE06, 4 runs (182 atoms): 758 to 1,068 s each on 16 vCPUs (AMD EPYC, Intel Xeon)."]}